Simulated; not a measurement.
{"formula": "BaCaMg2Ag4", "space_group": "R-3m", "property": "relaxed structure and formation energy", "method": {"name": "r²SCAN", "program": "dft", "known_error": "On alloys and other crystals with few anions or none in our tests, it missed measured formation enthalpies by 0.05 eV per atom and volumes by 1.5% on average. Its competing phases and elements may have used any of our builds. Put on one zero, their energies agreed within 0.13 meV per atom in nine of ten, but about one magnetic run in fifty ended in another state."}, "notes": ["A learned potential took the relaxation's first steps, and DFT finished it. No distortion of lower symmetry was looked for, except any that an order of spins or orbitals brings, so the crystal may be unstable against one.", "The hull is built from a list of measured and predicted phases of these elements, in the same method. Most of those were relaxed by a learned potential and then loosely by DFT, which in a few left the potential's cell as it was.", "In our tests the cohesive energies of 22 transition metals missed by 0.4 eV per atom on average, and a compound carries its elements' errors in proportion.", "The states at the Fermi level are averaged over about 0.1 eV.", "A label such as Ag1 counts that element's sites, in the structure's order.", "The formation energy is relative to bcc Ba, fcc Ca, hcp Mg and fcc Ag.", "Our list of phases has no other structure of this formula, so none was compared."], "values": {"formation_energy_eV_per_atom": -0.226, "energy_above_hull_meV_per_atom": 36, "cohesive_energy_eV_per_atom": 2.6, "band_gap_eV": 0.0, "states_at_fermi_level_per_eV_per_atom": 0.47, "unenhanced_sommerfeld_coefficient_mJ_per_K2_per_mol_of_atoms": 1.11, "density_g_per_cm3": 5.26, "volume_Å3_per_atom": 25.95, "magnetic_order": "none", "dimensions_of_bonding": 3, "is_polar": false, "nearest_neighbours_Å": {"Mg–Ag": 2.8, "Ca–Ag": 2.97, "Ba–Ag": 3.4}, "neighbours": {"Ba": "8 Ag (2 at 3.40 and 6 at 3.58 Å) and 6 Mg at 4.02 Å", "Ca": "8 Ag (2 at 2.97 and 6 at 3.32 Å) and 6 Mg at 3.61 Å", "Mg": "6 Ag (3 at 2.80 and 3 at 2.83 Å), 3 Ca at 3.61 Å and 3 Ba at 4.02 Å", "Ag1": "3 Mg at 2.80 Å, 3 Ag at 2.98 Å, 3 Ca at 3.32 Å and 1 Ba at 3.40 Å", "Ag2": "3 Mg at 2.83 Å, 1 Ca at 2.97 Å, 3 Ag at 2.98 Å and 3 Ba at 3.58 Å"}, "lowest_mixture_of_other_formulas": [{"formula": "BaAg2", "space_group": "P6/mmm", "share_of_atoms": 0.375, "formation_energy_eV_per_atom": -0.291, "structure_is_from": "the Materials Project"}, {"formula": "CaMgAg", "space_group": "Pnma", "share_of_atoms": 0.375, "formation_energy_eV_per_atom": -0.267, "structure_is_from": "OQMD"}, {"formula": "MgAg", "space_group": "Pm-3m", "share_of_atoms": 0.25, "formation_energy_eV_per_atom": -0.211, "structure_is_from": "the Materials Project"}], "energy_above_that_mixture_meV_per_atom": 36}, "structure": {"cell": {"a": 4.776, "c": 31.531}, "sites": [["Ba", "3a", 0, 0, 0], ["Ca", "3b", 0, 0, 0.5], ["Mg", "6c", 0, 0, 0.2406], ["Ag", "6c", 0, 0, 0.1079], ["Ag", "6c", 0, 0, 0.4058]], "relaxed_in": "r²SCAN", "before_relaxation": {"source": "a calculated one from the Alexandria database", "space_group": "R-3m", "cell": {"a": 4.822, "c": 31.286}, "sites": [["Ba", "3a", 0, 0, 0], ["Ca", "3b", 0, 0, 0.5], ["Mg", "6c", 0, 0, 0.2397], ["Ag", "6c", 0, 0, 0.111], ["Ag", "6c", 0, 0, 0.4045]]}}, "notes_on_the_results": {"notes": ["The BaAg₂ in the mixture lies 7 meV per atom below a measured form, which is in space group Imma (COD 2009180).", "No lower state came from starting with parallel spins."]}, "run_times": {"relaxation_and_ground_state": ["The learned potential PET-MAD, first guess at the structure, which DFT may not use (8 atoms): 8 s on 4 vCPUs (Intel Xeon).", "r²SCAN single point, 5 runs (8 atoms): from 8 s (200 k-points, light settings) to 19 s (200 k-points, spin-polarised, light settings) on 4 vCPUs (AMD EPYC), summing to 68 s.", "r²SCAN relaxation (8 atoms, 242 k-points, 5 steps): 10 s on 16 vCPUs (AMD EPYC).", "r²SCAN single point with band energies (8 atoms, 256 k-points, bands at 150 k-points): 13 s on 16 vCPUs (AMD EPYC).", "Together these used 11 vCPU-minutes."]}}